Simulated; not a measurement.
{"formula": "CuInTeS", "space_group": "I2_12_12_1", "property": "orbital make-up of the electronic states", "method": {"name": "r²SCAN+rVV10, with Löwdin's projections of the states", "program": "our DFT code", "known_error": "In our tests on 61 crystals, our DFT code and VASP agreed within 0.05 eV on a centre and 1 point on a share nine times in ten, but another choice of orbitals often changes a share by 10 to 60% of itself, and typically moves a centre by 0.1 eV, or by 0.3 for an early metal's d and 0.7 for a metal's p."}, "notes": ["Our DFT code projects the states on free atoms' orbitals, made orthogonal by Löwdin's method, and our own script averages over energy, so counts and shares are approximate.", "A shell's centre is the mean energy of the middle 80% of its filled states, over all its element's atoms, and its marks are the means around their 10% and 90% points. Its count includes its share of the bonds, so a formally empty shell has one too.", "Energies are from the valence-band top, and states are counted down to −12 eV, or −17 for In 5s, In 5p, Te 5s, Te 5p and S 3p. A shell may have gaps between its marks, so its centre is a mean and needn't be a level. Weight in a distant band can pull a mark far out, and the centre too.", "The shares of the highest filled and the lowest empty state are means over any states that are degenerate with them. Those within 0.3 eV can differ, since a flatter band nearby can outweigh that state.", "The rest of the states lies in shells that aren't named, such as most elements' outer s, or in no orbital, as between the atoms. Most metals' empty p shells aren't projected on, so their neighbours' counts and shares take in part of that weight.", "These states are calculated without spin–orbit coupling, which would split In 5p and Te 5p, and could mix or swap the make-up of the band edges.", "The remaining notes are on the crystal's structure and ground state.", "The ground state's two gaps alone don't show whether spin–orbit coupling has inverted the bands.", "r²SCAN+rVV10 puts Cu's and Ag's filled d levels too high, so such a compound's gap is typically 0.6 to 1.1 eV too narrow, and can close."], "caution": "Some of these results are doubtful; see the notes after them.", "values": {"filled_shells": {"Cu 3d": {"electrons_per_atom": 9.8, "centre_eV": -2.07, "lower_mark_eV": -3.7, "upper_mark_eV": -1.0}, "In 5s": {"electrons_per_atom": 1.1, "centre_eV": -6.65, "lower_mark_eV": -12.5, "upper_mark_eV": -2.7}, "In 5p": {"electrons_per_atom": 1.6, "centre_eV": null, "lower_mark_eV": null, "upper_mark_eV": -1.6}, "Te 5s": {"electrons_per_atom": 1.7, "centre_eV": -11.61, "lower_mark_eV": -12.3, "upper_mark_eV": -7.3}, "Te 5p": {"electrons_per_atom": 4.5, "centre_eV": -3.18, "lower_mark_eV": -5.8, "upper_mark_eV": -0.7}, "S 3p": {"electrons_per_atom": 4.7, "centre_eV": -4.16, "lower_mark_eV": -6.3, "upper_mark_eV": -1.4}}, "shares_within_0.3_eV_of_the_valence_band_top_percent": {"Te 5p": 38, "Cu 3d": 37, "S 3p": 19, "In 5p": 2, "Te 5s": 1, "the rest": 3}, "shares_within_0.3_eV_of_the_conduction_band_bottom_percent": {"In 5s": 24, "S 3p": 13, "Te 5p": 10, "In 5p": 10, "Cu 3d": 7, "Te 5s": 5, "the rest": 31}, "shares_of_the_highest_filled_state_percent": {"Te 5p": 49, "Cu 3d": 31, "S 3p": 17, "the rest": 3}, "shares_of_the_lowest_empty_state_percent": {"In 5s": 30, "In 5p": 9, "S 3p": 7, "Te 5s": 7, "Te 5p": 5, "Cu 3d": 3, "the rest": 39}}, "structure": {"cell": {"a": 5.834, "b": 5.889, "c": 11.711}, "sites": [["Cu", "4c", 0, 0.25, 0.1512], ["In", "4c", 0, 0.25, 0.6344], ["Te", "4b", 0.25, 0.4557, 0], ["S", "4a", 0.2295, 0, 0.25]], "relaxed_in": "r²SCAN+rVV10", "starting_structure": "a calculated one, made by putting other elements into a structure from the Materials Project or the Crystallography Open Database and relaxing it with the learned potential PET-OMat"}, "ground_state": {"method": "r²SCAN+rVV10", "program": "our DFT code", "energy_above_hull_meV_per_atom": 47, "magnetic_order": "none"}, "notes_on_the_results": {"notes": ["Part of In 5p lies far down, among the s bands, which pull its lower mark down to −13.1 eV, and can pull its centre too, which comes out at −5.71 eV, so neither is given as a value.", "At the conduction-band bottom the band is so light that few k-points lie near it, so the shares within 0.3 eV of it may be off by 10 points."]}, "run_times": {"this_property": ["Our DFT code, r²SCAN+rVV10 single point with density of states (8 atoms, 6×6×6 k-mesh, 11×11×11 k-mesh for the density of states): 36 s on 16 vCPUs (AMD EPYC)."]}}